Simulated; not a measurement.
{"step": "Rh(C2H4)2(acac)* → Rh(C2H4)2* + acac*", "covered_by": "CO*, 13 in the cell, or 7.3 a nm²", "abbreviations": {"acac": "acetylacetonate, C5H7O2"}, "face": "Rh(211)", "about": "Part of a network of reactions for the thermal atomic layer deposition of Rh on itself. The slab was cut from the crystal at rev-vdW-DF2's lattice (a = 3.811 Å), and is 8.4 Å thick, with its lowest 50% of atoms held. It has (111) terraces three atoms wide, between (100) steps. In rev-vdW-DF2's tests of this slab with Cl, CO and an adatom, a finer k-mesh than the energies' moved an energy of adsorption by up to 0.02 eV (1.3%), a wider cell (where the site was the same) by 0.006 eV (0.4%), and more held layers by 0.03 eV (1.7%), where the percentages are of those energies' mean size. The clean slab has no moment in rev-vdW-DF2, but r²SCAN+rVV10 has a magnetic state that is 2 meV an atom lower, which isn't used.", "method": "Plane-wave PAW DFT in our DFT code. rev-vdW-DF2 made the structures and vibrations, from starts that learned potentials proposed, and r²SCAN+rVV10, optB88-vdW and RPBE are single points on those structures. optB88-vdW is close kin to rev-vdW-DF2, so their agreement shows little. RPBE has no dispersion, so it binds large fragments too weakly, to the slab and to each other. A star marks what is adsorbed. Energies are electronic, with no zero-point energy unless they say so. PET-MAD ran with D3 dispersion. The slab is Rh120, with its lowest 60 atoms held, in a cell of 1.78 nm² by 27.5 Å, with a dipole correction. Its k-mesh is 2×2 shifted for structures and 2×2 shifted for energies, which are extrapolated from a Gaussian smearing of 0.2 eV. Each energy had a search for lower electronic states. rev-vdW-DF2's also tested for a magnet, and the other methods have spin only where it found one. In a bond or a structure the slab's atoms are marked (s) and the layer's (l), and z is from the slab's highest atom under the layer alone. Atoms count as bonded within 1.22 times the sum of their covalent radii plus 0.1 Å, and hollows of different stacking aren't told apart. Wavenumbers are with the slab held still, so by the reduced mass the stretch of a bond to one of its atoms is too low, by up to about half where that atom is much the lighter. The layer is held still too, so the stretch of a heavy atom's bond to one of its light atoms can be several times too low. The layer's copies are spectators, and whatever the equation names is added to them. Every structure has that same count, which stay whole on the slab but are arranged anew, and its energy is taken against the layer alone, as its own search arranged it, which needn't be the lowest way. What is added can squeeze the spectators into the rest of a small cell, which can cost more than on a wide face at this coverage. Only a metal atom that is added, bare or in a complex, may bond to spectators, and not if one of its ligands is their like. Any other bond to one counts as another species, and so as another step. Whether such a layer would form, or last at a process's temperature, isn't tested here. Each reactant and product is at its lowest found, in a cell of its own with the whole layer. But Rh(C2H4)2(acac)* was sought by landing the free molecule, so a lower form may lie behind a barrier. A path may pass through such a form, and the values still count from the given one.", "the_layer_alone_in_rev-vdW-DF2": {"copies_by_their_bonds": {"C to 2 Rh": 9, "C to 3 Rh": 4}}, "search": "The learned potential PET-MAD began 32 scans, tried tops in 112 further arrangements of the spectators, and refined the lowest. Another search began from a low pose of Rh(C2H4)2(acac)* that DFT had relaxed. DFT tried only the lowest few paths, and a lower one may exist. Moves between sites, of the spectators too, are taken to be faster than the step.", "known_errors": ["Against 15 barriers of small molecules on Ru, Rh, Ir and NiAl, derived from measurements (three are those of functionals that match molecular beams, one of them RPBE), the mean absolute error was 0.41 eV (46% of the mean size) in rev-vdW-DF2, 0.50 (55%) in r²SCAN+rVV10, 0.35 (39%) in optB88-vdW and 0.16 (18%) in RPBE. On average rev-vdW-DF2 put the 7 from the gas 0.56 eV (77%) too low, the 5 splittings on the surface 0.29 eV (31%) too low and the 3 recombinations 0.28 eV (22%) too high. In rev-vdW-DF2, 29 differences between them of over 0.2 eV (0.87 on average) were 58% off, and 86% had the right sign. So rev-vdW-DF2 missed our pass mark (0.2 eV and 25%, with differences under 50% off and 85% right in sign). RPBE met it. Trends between faces are barely tested. No measured case had a halogen, a precursor or a large ligand, or was on Mo or a silicide.", "In all 26 whole reactions that were checked against tabulated enthalpies (of metal halides, carbonyls and RuO₄), all four methods put the way from the gaseous precursor to the film too far uphill, by a mean 1.6 to 1.9 eV a molecule (47% to 57% of the mean size). Their spread doesn't show this error, and how it's shared among the steps is unknown.", "That check is of clean faces. Among spectators only two values were checked, water's binding among O on Ru and CO's barrier to burning among O on Rh (with 0.44 of a layer, against the measured 0.5), and the mean absolute error was 0.18 eV (20% of the mean size) in rev-vdW-DF2, 0.33 (37%) in r²SCAN+rVV10, 0.18 (21%) in optB88-vdW and 0.27 (30%) in RPBE. These are too few for a pass.", "A lower arrangement may exist. A fragment that is no step's reactant has seldom had such a start.", "Of 161 random states and tops on covered faces, a search twice as long from another seed found one lower by over 0.1 eV for 29 (18%), by 1.12 eV at most, and only a higher one for 25. It found one for 1 of the 2 that had none.", "In 14 random cases with no spin in the narrower cells, VASP's r²SCAN+rVV10 gave the saddles' heights over their two ends within 0.008 eV of this program's on average (1.0% of their mean size), and 0.04 eV at worst."], "outcome": "The top is a saddle that was converged on DFT's forces, with a negative curvature along its mode. DFT relaxations from its two sides gave the structures before and after it. Those could stop at 0.05 eV/Å, so either may be a shelf and no true minimum. It's the highest point of a path of several stages, not all of which DFT followed.", "top_above_the_reactants_eV": {"covered": {"rev-vdW-DF2": 0.6, "r²SCAN+rVV10": 0.55, "optB88-vdW": 0.6, "RPBE": 0.62, "range": "0.07 eV, 12% of their mean size (0.05 eV without RPBE)"}, "clean": {"rev-vdW-DF2": 0.44, "r²SCAN+rVV10": 0.53, "optB88-vdW": 0.37, "RPBE": 0.17}}, "top_above_the_free_molecule_eV": {"covered": {"rev-vdW-DF2": -0.99, "r²SCAN+rVV10": -1.56, "optB88-vdW": -1.24, "RPBE": 1.76, "range": "3.32 eV, 239% of their mean size (0.57 eV without RPBE)", "signs": "differ, but only by RPBE's"}, "clean": {"rev-vdW-DF2": -2.32, "r²SCAN+rVV10": -2.85, "optB88-vdW": -2.39, "RPBE": 0.13}}, "rates": {"about": "By transition-state theory, at kT/h over the highest in free energy of the top and the two sides, with no tunnelling, diffusion or count of equivalent paths. Where two fragments meet, a constant is per site, and is to be multiplied by both coverages. The adsorbate's atoms vibrate harmonically on a rigid slab, with imaginary modes and those under 50 cm⁻¹ raised to that, which understates the entropy of what is loosely bound. They leave out the layer's own vibrations and the entropy of its arrangements. The products apart have no energy here, so no rise to them is counted.", "°C": [200, 300, 400], "forward": {"rev-vdW-DF2_zero_point_change_to_the_top_eV": -0.03, "rev-vdW-DF2_prefactor_over_the_top_at_300_°C_per_s": "5.5e+12", "log10_rate_constant_per_s": {"rev-vdW-DF2": [6.6, 7.7, 8.5], "r²SCAN+rVV10": [7.2, 8.2, 8.9], "optB88-vdW": [6.7, 7.8, 8.5], "RPBE": [6.5, 7.6, 8.4], "range": [0.7, 0.6, 0.5], "range_without_RPBE": [0.6, 0.5, 0.4]}}, "from_the_gas": {"about": "Of an ideal gas that is trapped at every collision, and then either leaves or takes this step, on 15 sites a nm². It assumes a free way to where the path begins, which may be a ready hole in the layer, so the real chance may be orders of magnitude lower.", "collisions_per_site_and_s_at_10_Pa": [5000.0, 4600.0, 4200.0], "log10_chance_per_collision_if_the_way_in_is_free": {"rev-vdW-DF2": [0.0, 0.0, 0.0], "r²SCAN+rVV10": [0.0, 0.0, 0.0], "optB88-vdW": [0.0, 0.0, 0.0], "RPBE": [-25.4, -22.0, -19.6], "range": [25.4, 22.0, 19.6], "range_without_RPBE": [0.0, 0.0, 0.0]}}}, "in_rev-vdW-DF2": {"apart": {"Rh(C2H4)2(acac)*": "C to 1 Rh (×2); O to 1 Rh"}, "along_the_path": {"before": {"eV_against_the_top_on_the_structures_mesh": -0.52, "parting_Rh1–O19_Å": 2.13, "bonded": "C to 1 Rh (×2); O to 1 Rh (×2); Rh to a spectator's O"}, "top": {"eV_against_the_top_on_the_structures_mesh": 0.0, "parting_Rh1–O19_Å": 2.88, "bonded": "C to 1 Rh (×2); O to 1 Rh (×2); Rh to a spectator's O"}, "after": {"eV_against_the_top_on_the_structures_mesh": -0.38, "parting_Rh1–O19_Å": 3.93, "bonded": "C to 1 Rh (×2); O to 1 Rh (×2); Rh to a spectator's O (×2)"}}, "at_the_top": {"bonds_to_the_slab_Å": {"C18–Rh(s)": [2.27], "O19–Rh(s)": [2.1], "C20–Rh(s)": [2.16], "O27–Rh(s)": [2.16]}, "own_bonds_Å": {"Rh1–C2": 2.08, "Rh1–C5": 2.07, "C2–C5": 1.43, "Rh1–C8": 2.09, "Rh1–C11": 2.1, "C8–C11": 1.41, "C14–C18": 1.5, "C18–O19": 1.31, "C18–C20": 1.46, "C20–C22": 1.45, "C22–C23": 1.49, "C22–O27": 1.27}, "bader_charge_e": 0.44, "bader_charges_e": {"Rh1": 0.67, "C2": -0.05, "C5": -0.04, "C8": -0.07, "C11": -0.08, "C14": 0.02, "C18": 0.64, "O19": -1.01, "C20": -0.13, "C22": 0.8, "C23": -0.02, "O27": -1.06}, "work_function_eV": {"the_layer_alone": 6.81, "with_it": 5.26}, "wavenumbers_cm-1": "41i 45 55 69 83 94 103 108 115 130 138 141 159 190 195 207 236 259 260 286 379 417 427 453 470 481 503 543 572 637 675 736 796 812 841 875 881 905 913 958 964 976 979 986 986 997 1003 1143 1180 1181 1187 1209 1224 1269 1311 1344 1355 1387 1408 1410 1416 1423 1430 1463 1479 1493 2751 2930 2991 2997 3015 3017 3019 3023 3048 3058 3077 3091 3093 3111 3115", "to_the_nearest_spectators_Å": ["Rh1–O(l) 2.12", "H21–O(l) 2.44", "Rh1–O(l) 2.69"], "structure_Å": "Rh1 0.00 0.00 3.46; C2 -1.57 0.57 4.70; H3 -1.32 1.35 5.42; H4 -2.42 0.78 4.05; C5 -1.20 -0.79 4.96; H6 -0.65 -1.04 5.87; H7 -1.78 -1.61 4.52; C8 1.71 -0.23 4.65; H9 1.55 -0.88 5.51; H10 2.48 -0.57 3.95; C11 1.31 1.12 4.67; H12 0.84 1.54 5.56; H13 1.81 1.84 4.02; C14 -2.14 4.08 2.80; H15 -2.02 5.17 2.79; H16 -3.13 3.81 2.41; H17 -2.09 3.74 3.85; C18 -1.06 3.39 2.02; O19 -1.20 2.09 1.89; C20 0.22 4.04 1.77; H21 0.34 5.05 2.16; C22 1.41 3.22 1.72; C23 2.70 3.77 2.25; H24 2.56 4.52 3.04; H25 3.20 4.30 1.40; H26 3.37 2.96 2.57; O27 1.44 2.04 1.27; Rh(s) -0.79 4.05 -0.14; Rh(s) -0.28 1.37 0.14; O(l) -1.54 -0.59 2.13; O(l) 1.63 7.00 1.44; O(l) 0.89 -2.40 2.62"}}, "notes": ["Rh(C2H4)2(acac)* is bound differently on the clean face (Rh to 2 Rh; C to 1 Rh (×3); H to 1 Rh; O to 1 Rh (×2)), so the two faces' values are of unlike states.", "In RPBE the reactant lies above the free molecule at this structure, so barriers and rates from that state mean little there."], "doubts": ["The barrier to getting through the layer from the gas has no estimate here, and may be what limits this step."], "run_times": ["a search for a fragment's layers with the learned potential PET-MAD (192 atoms): 8,826 s on 16 vCPUs (AMD EPYC).", "anneals by molecular dynamics, and relaxations with a learned potential, and not DFT (146 atoms): 90 s on one shared H100.", "relaxations with a learned potential, and not DFT (146 atoms): 2 s on one shared H100.", "rev-vdW-DF2 relaxation of a slab in our DFT code, 4 runs (146 atoms): 480 to 1,630 s each on 16 vCPUs (AMD EPYC, Intel Xeon).", "rev-vdW-DF2 single point on a slab in our DFT code, with a search for lower electronic states, 4 runs (146 to 173 atoms): 110 to 962 s each on 16 vCPUs (AMD EPYC).", "a search for a fragment's poses with the learned potential PET-MAD (147 atoms): 2,095 s on 16 vCPUs (AMD EPYC).", "a search for a step's saddles with the learned potential PET-MAD, 4 runs (147 to 173 atoms): 3,267 to 4,593 s each on 16 vCPUs (AMD EPYC, Intel Xeon).", "a search for a fragment's poses among spectators with the learned potential PET-MAD (173 atoms): 3,590 s on 16 vCPUs (Intel Xeon).", "rev-vdW-DF2 search for a saddle and its ends in our DFT code, with the learned potential PET-MAD choosing the steps, 3 runs (173 atoms): 4,694 to 7,665 s each on 16 vCPUs (AMD EPYC, Intel Xeon).", "r²SCAN+rVV10 single point on a slab in our DFT code, with a search for lower electronic states, 2 runs (146 to 173 atoms): 307 to 389 s each on 16 vCPUs (AMD EPYC).", "optB88-vdW single point on a slab in our DFT code, with a search for lower electronic states, 2 runs (146 to 173 atoms): 114 to 131 s each on 16 vCPUs (AMD EPYC).", "RPBE single point on a slab in our DFT code, with a search for lower electronic states, 2 runs (146 to 173 atoms): 81 to 243 s each on 16 vCPUs (AMD EPYC, Intel Xeon).", "rev-vdW-DF2 force constants of an adsorbate by finite differences in our DFT code, 5 runs (173 atoms): 1,594 to 2,688 s each on 16 vCPUs (AMD EPYC, Intel Xeon)."]}